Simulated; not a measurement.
{"formula": "Sr2MgN2", "space_group": "Ibam", "property": "band gap", "method": {"name": "HSE06, without phonons or spin–orbit coupling, but for the values that name the coupling", "program": "dft", "known_error": "In our tests on 150 semiconductors to which it gave 1 to 4 eV, HSE06 missed the measured gap by 0.3 eV on average, and was up to about 1 eV too narrow in ionic ones."}, "notes": ["Coordinates of k are in the reciprocal axes of the conventional cell."], "values": {"band_gap_eV": 2.03, "gap_type": "direct", "valence_top_at": "zone-boundary point k = (0, 1, 0)", "conduction_bottom_at": "zone-boundary point k = (0, 1, 0)", "least_direct_gap_eV": 2.03, "band_gap_with_spin_orbit_eV": 2.03}, "structure": {"cell": {"a": 6.058, "b": 10.223, "c": 5.507}, "sites": [["Sr", "8j", 0.1418, 0.35, 0], ["Mg", "4a", 0, 0, 0.25], ["N", "8j", 0.2138, 0.1029, 0]], "relaxed_in": "r²SCAN", "starting_structure": "a calculated one from the Alexandria database"}, "ground_state": {"method": "r²SCAN", "program": "dft", "energy_above_hull_meV_per_atom": 70, "band_gap_eV": 1.4, "magnetic_order": "none"}, "notes_on_the_results": {"notes": ["Spin–orbit coupling doesn't change the gap in r²SCAN on this structure, and so is taken not to change HSE06's."]}, "run_times": {"this_property": ["HSE06 single point with band energies (10 atoms, 5×5×5 k-mesh, bands at 2 k-points): 15 s on 16 vCPUs (AMD EPYC).", "r²SCAN+SOC single point with band energies (10 atoms, 72 k-points, with a search for the band edges over many further k-points): 9 s on 16 vCPUs (AMD EPYC).", "Together these used 6.4 vCPU-minutes.", "Of these, the runs added for a study of the band edges with spin–orbit coupling (methods run: r²SCAN+SOC) used 2.4 vCPU-minutes.", "A calculation may also rest on runs that weren't added for it."]}}